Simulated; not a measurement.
{"formula": "Hf3Mo2Au", "space_group": "P4/mmm", "property": "orbital make-up of the electronic states", "method": {"name": "r²SCAN, with Löwdin's projections of the states", "program": "our DFT code", "known_error": "In our tests on 61 crystals, our DFT code and VASP agreed within 0.05 eV on a centre and 1 point on a share nine times in ten, but another choice of orbitals often changes a share by 10 to 60% of itself, and typically moves a centre by 0.1 eV, or by 0.3 for an early metal's d and 0.7 for a metal's p."}, "notes": ["Our DFT code projects the states on free atoms' orbitals, made orthogonal by Löwdin's method, and our own script averages over energy, so counts and shares are approximate.", "A shell's centre is the mean energy of the middle 80% of its filled states, over all its element's atoms, and its marks are the means around their 10% and 90% points. Its count includes its share of the bonds, so a formally empty shell has one too.", "Energies are from the Fermi level, and states are counted down to −12 eV, or −17 for Hf 5d and Mo 4d. A shell may have gaps between its marks, so its centre is a mean and needn't be a level. Weight in a distant band can pull a mark far out, and the centre too.", "Densities of states are of both spins, and are converged to about 5%, except beside narrow peaks and in dips. Those at the Fermi level are averaged over about 0.1 eV, so beside a steep edge they take in its tail.", "The rest of the states lies in shells that aren't named, such as most elements' outer s, or in no orbital, as between the atoms. Most metals' empty p shells aren't projected on, so their neighbours' counts and shares take in part of that weight.", "These states are calculated without spin–orbit coupling, which would split Au 5d and Hf 5d."], "structure": {"cell": {"a": 3.361, "c": 9.851}, "sites": [["Hf", "1a", 0, 0, 0], ["Hf", "2g", 0, 0, 0.3214], ["Mo", "2h", 0.5, 0.5, 0.1699], ["Au", "1d", 0.5, 0.5, 0.5]], "relaxed_in": "r²SCAN", "starting_structure": "a calculated one from the Alexandria database"}, "values": {"filled_shells": {"Hf 5d": {"electrons_per_atom": 3.0, "centre_eV": -1.91, "lower_mark_eV": -4.8, "upper_mark_eV": -0.4}, "Mo 4d": {"electrons_per_atom": 5.4, "centre_eV": -1.54, "lower_mark_eV": -3.2, "upper_mark_eV": -0.4}, "Au 5d": {"electrons_per_atom": 9.5, "centre_eV": -5.51, "lower_mark_eV": -6.2, "upper_mark_eV": -4.0}}, "states_at_the_fermi_level_per_eV_per_atom": 0.84, "mean_states_per_eV_per_atom_in_ranges_from_the_fermi_level": {"−1.5 to 0 eV": 1.23, "−0.3 to 0 eV": 0.98, "0 to 0.3 eV": 0.76, "0 to 1.5 eV": 0.57}, "shares_at_the_fermi_level_percent": {"Mo 4d": 49, "Hf 5d": 34, "Au 5d": 2, "the rest": 15}, "states_at_the_fermi_level_per_eV_per_atom_of_its_element": {"Hf 5d": 0.56, "Mo 4d": 1.24, "Au 5d": 0.11}}, "ground_state": {"method": "r²SCAN", "program": "our DFT code", "energy_above_hull_meV_per_atom": 70, "magnetic_order": "none"}, "notes_on_the_results": {"notes": ["Within 1.5 eV of the Fermi level the density of states, per eV and atom and averaged over about 0.1 eV, is highest (1.49) at −0.80 eV. It stays above half of that from −1.73 to +0.13 eV, which reaches beyond those 1.5 eV. Within 1.5 eV of the Fermi level it is lowest (0.098) at +1.35 eV."]}, "run_times": {"this_property": ["Our DFT code, r²SCAN single point with density of states (6 atoms, 484 k-points, 2,800-point k-mesh for the density of states): 44 s on 4 vCPUs (AMD EPYC)."]}}